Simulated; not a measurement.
{"formula": "InAlN2", "space_group": "Pmc2_1", "property": "orbital make-up of the electronic states", "method": {"name": "r²SCAN, with Löwdin's projections of the states", "program": "our DFT code", "known_error": "In our tests on 61 crystals, our DFT code and VASP agreed within 0.05 eV on a centre and 1 point on a share nine times in ten, but another choice of orbitals often changes a share by 10 to 60% of itself, and typically moves a centre by 0.1 eV, or by 0.3 for an early metal's d and 0.7 for a metal's p."}, "notes": ["Our DFT code projects the states on free atoms' orbitals, made orthogonal by Löwdin's method, and our own script averages over energy, so counts and shares are approximate.", "A shell's centre is the mean energy of the middle 80% of its filled states, over all its element's atoms, and its marks are the means around their 10% and 90% points. Its count includes its share of the bonds, so a formally empty shell has one too.", "What a shell has below the lowest energy that is counted, as in the 2s bands of N, O and F, is left out, so its count can be short.", "Energies are from the valence-band top, and states are counted down to −12 eV, or −17 for In 5s. A shell may have gaps between its marks, so its centre is a mean and needn't be a level. Weight in a distant band can pull a mark far out, and the centre too.", "The shares of the highest filled and the lowest empty state are means over any states that are degenerate with them. Those within 0.3 eV can differ, since a flatter band nearby can outweigh that state.", "These states are calculated without spin–orbit coupling, which would split In 5p.", "The remaining notes are on the crystal's structure and ground state.", "The gap in r²SCAN is typically 20 to 30% too narrow, by our tests."], "caution": "Some of these results are doubtful; see the notes after them.", "values": {"filled_shells": {"In 5s": {"electrons_per_atom": 0.7, "centre_eV": -5.54, "lower_mark_eV": -14.2, "upper_mark_eV": -2.5}, "In 5p": {"electrons_per_atom": 1.0, "centre_eV": -2.73, "lower_mark_eV": -5.8, "upper_mark_eV": -0.8}, "Al 3p": {"electrons_per_atom": 0.8, "centre_eV": -3.25, "lower_mark_eV": -6.7, "upper_mark_eV": -1.4}, "N 2p": {"electrons_per_atom": 4.4, "centre_eV": -2.36, "lower_mark_eV": -5.0, "upper_mark_eV": -0.6}}, "shares_within_0.3_eV_of_the_valence_band_top_percent": {"N 2p": 91, "In 5p": 4, "Al 3p": 1, "the rest": 4}, "shares_within_0.3_eV_of_the_conduction_band_bottom_percent": {"In 5s": 30, "N 2p": 17, "In 5p": 3, "Al 3p": 1, "the rest": 49}, "shares_of_the_highest_filled_state_percent": {"N 2p": 94, "In 5p": 1, "the rest": 4}, "shares_of_the_lowest_empty_state_percent": {"In 5s": 33, "N 2p": 11, "In 5p": 1, "the rest": 55}}, "structure": {"cell": {"a": 3.294, "b": 5.771, "c": 5.372}, "sites": [["In", "2a", 0, 0.176, 0], ["Al", "2b", 0.5, 0.3394, 0.4984], ["N", "2a", 0, 0.1893, 0.5937], ["N", "2b", 0.5, 0.3659, 0.1484]], "relaxed_in": "r²SCAN", "starting_structure": "an ordered model of a disordered alloy, made by putting other elements into a structure from the Materials Project or the Crystallography Open Database and relaxing it with the learned potential PET-OMat"}, "ground_state": {"method": "r²SCAN", "program": "our DFT code", "energy_above_hull_meV_per_atom": 39, "magnetic_order": "none"}, "notes_on_the_results": {"notes": ["The rest of the states lies in shells that aren't named, such as most elements' outer s, or in no orbital, as between the atoms. At the conduction-band bottom it is so large that the named shells are a poor description.", "The remaining notes are on the crystal's structure and ground state.", "Another structure of this formula, one from the Materials Project in space group Pna2_1, lies 26 meV per atom below the crystal."]}, "run_times": {"this_property": ["Our DFT code, r²SCAN single point with density of states (8 atoms, 200 k-points, 1,870-point k-mesh for the density of states): 10 s on 16 vCPUs (AMD EPYC)."]}}